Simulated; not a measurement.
{"formula": "CuZnCl4", "space_group": "P-1", "property": "refractive index and optical absorption", "method": {"name": "r²SCAN+rVV10 by independent particles, moved to HSE06's gap, without excitons, local fields, phonons or spin–orbit coupling", "program": "dft", "known_error": "We have no test on magnets, and in our tests on 54 other crystals with direct gaps over 1.2 eV, it missed the refractive index measured below the gap by 3% on average."}, "notes": ["The onsets share the error of HSE06's gap. In our tests on 44 magnetic insulators of 3d metals, HSE06 missed the measured gap, mostly an edge of absorption, by 0.7 eV on average, and was usually too wide.", "The remaining notes are on the crystal's structure and ground state.", "Without a U, the gap in r²SCAN+rVV10 of a compound with moments on an open d shell can be several times too narrow.", "r²SCAN+rVV10 can choose the wrong magnetic order, or give one to a crystal that really has none."], "caution": "Some of these results are doubtful; see the notes after them.", "structure": {"cell": {"a": 3.631, "b": 6.012, "c": 6.702, "alpha": 112.91, "beta": 106.93, "gamma": 94.13}, "sites": [["Cu", "1a", 0, 0, 0], ["Zn", "1e", 0.5, 0.5, 0], ["Cl", "2i", 0.128, 0.7903, 0.2297], ["Cl", "2i", 0.4302, 0.7104, 0.7617]], "relaxed_in": "r²SCAN+rVV10", "starting_structure": "a calculated one from the Alexandria database"}, "values": {"refractive_index_at_long_wavelengths": 1.91, "electronic_permittivity": 3.66, "refractive_index_at_589_nm": 1.98, "refractive_index_at_589_nm_by_polarisation": {"at 47° from a": 1.8, "at 51° from c": 1.99, "at 32° from b": 2.13}, "birefringence_at_long_wavelengths": 0.252, "birefringence_at_589_nm": 0.325, "abbe_number": 15, "onset_of_direct_absorption_at_1_per_μm_eV": 3.09, "onset_above_band_gap_eV": 0.13, "onset_of_direct_absorption_at_10_per_μm_eV": 3.32, "direct_absorption_at_589_nm_per_μm": 0, "efficiency_of_an_ideal_solar_cell_0.5_μm_thick_by_direct_absorption_percent": 3.6}, "ground_state": {"method": "r²SCAN+rVV10", "program": "dft", "energy_above_hull_meV_per_atom": 22, "magnetic_order": "antiferromagnetic"}, "notes_on_the_results": {"notes": ["Every transition is moved up by 1.92 eV, which makes the least direct gap 3.02 eV, as in HSE06. The band gap in HSE06 is 2.95 eV, and without phonons nothing is absorbed between the two.", "The transition across r²SCAN+rVV10's least direct gap is forbidden or nearly so: its Kane energy 2|p|²/m is under 0.01 eV. No transition at that point up to 3.0 eV higher has a mean Kane energy of 1 eV.", "Some polarisation reaches 1 per μm at 3.05 eV, and at 3.18 eV all of them do, a spread of 0.14 eV. The first polarisation lies at 38° from b and the last at 18° from c, 76° apart.", "Up to 10 eV, the mean ε₂, smoothed by 0.1 eV, has peaks of 2.0 at 3.4 eV, 1.7 at 4.5 eV and 1.5 at 5.6 eV.", "Sunlight (AM1.5G) offers 2.1 mA/cm² above the band gap of 2.95 eV, of which a film 500 nm thick on a mirror, with no reflection at its front, absorbs 1.5 by direct transitions. With only the radiative loss of a perfect absorber with that gap, a film's efficiency would be 3.6%. That is as uncertain as the absorption near the edge.", "The shift exceeds the gap that it corrects, so the strength of the absorption near the edge is uncertain. Where that absorption is strong, the index is uncertain too, even at long wavelengths. In a magnet one shift for all transitions is crude, and those within an ion's own shell, which colour many such crystals, are missing. Local fields would lower the index and the absorption most for light polarised perpendicular to its layers. In our tests on four layered semiconductors, that index less the one within the layers was 0.2 to 0.6 too high, so a large birefringence may be half the real one, and a small one many times too small or of the wrong sign."]}, "run_times": {"this_property": ["HSE06 single point with band energies (12 atoms, 36 k-points, bands at 10 k-points, spin-polarised): 54 s on 16 vCPUs (Intel Xeon).", "r²SCAN+rVV10 single point with independent-particle optics (12 atoms, 180 k-points, 108 bands, k·p interpolation between the k-points, spin-polarised): 91 s on 16 vCPUs (Intel Xeon).", "r²SCAN+rVV10 single point with independent-particle optics (12 atoms, 180 k-points, 1 k-point for the optics, 18 empty bands, spin-polarised): 68 s on 16 vCPUs (Intel Xeon).", "Together these used 57 vCPU-minutes."]}}